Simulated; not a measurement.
{"series": "dissociative adsorption, as the reaction changes (crystal: GaAs; face: (110); cover of the other sites: none; at two bonded surface atoms (bare Ga and bare As))", "what_changes": "the reaction", "about": "These values are gathered from the members' own records, and the series may have further members that aren't given here. A pair of members is compared in the methods that have both. The methods disagree on it if two put it in opposite orders, each by more than any stated margin, and it's otherwise too close to tell if one is within that margin. Signs are counted likewise. A percentage is null where the mean size is within the margin. Agreement between methods doesn't show that they're right.", "quantities": [{"quantity": "the barrier from the lowest earlier minimum on the surface to the saddle, in eV", "methods_and_checks": ["Plane-wave PAW DFT on slabs in the DFT code, with no zero-point terms. A learned potential proposed the structures, r²SCAN+rVV10 converged them, and any other method is a single point on those. This sort of step missed our check against measurements. Against 3 measured activation energies of hydrides' and HCl's sticking on Si(001) and Ge(001), with zero-point terms added and the lowest of our mechanisms for each, r²SCAN+rVV10 was off by 0.33 eV on average (98% of their mean size), and too low in each. On the same structures the error was 0.26 eV (77%) in HSE06-D3(BJ), 0.21 eV (62%) in rev-vdW-DF2, 0.19 eV (57%) in RPBE. An apparent activation energy of sticking is only a rough measure of the saddle's energy from the gas. RPBE has no dispersion term, so can put a state that dispersion binds, as it does a large adsorbed molecule, far too high. The methods' agreement is therefore also counted without it."], "members": [{"member": "Al(CH₃)₃(g) → Al(CH₃)₂* + CH₃*", "note": "In its lowest product a fragment is also bonded to a further atom of the surface, and other members may have missed such a form.", "r²SCAN+rVV10": 0.25, "HSE06-D3(BJ)": 0.25, "rev-vdW-DF2": 0.24, "RPBE": 0.11, "ωB97M-V": 0.19}, {"member": "As(CH₃)₃(g) → As(CH₃)₂* + CH₃*", "note": "Its value was withheld."}, {"member": "AsH₂C(CH₃)₃(g) → AsHC(CH₃)₃* + H*", "note": "Its reaction energy is for the product in which AsHC(CH₃)₃ goes to the As atom and H to the Ga atom, and its other values are for a path on which AsHC(CH₃)₃ goes to the Ga atom and H to the As atom.", "r²SCAN+rVV10": 1.21, "HSE06-D3(BJ)": 1.28, "rev-vdW-DF2": 1.16, "RPBE": 1.17, "ωB97M-V": 1.56}, {"member": "AsH₂C(CH₃)₃(g) → AsH₂* + C(CH₃)₃*", "note": "No path was found."}, {"member": "AsH₃(g) → AsH₂* + H*", "r²SCAN+rVV10": 1.19, "HSE06-D3(BJ)": 1.25, "rev-vdW-DF2": 1.16, "RPBE": 1.17, "ωB97M-V": 1.52}, {"member": "Bi(CH₃)₃(g) → Bi(CH₃)₂* + CH₃*", "r²SCAN+rVV10": 1.19, "HSE06-D3(BJ)": 1.28, "rev-vdW-DF2": 1.17, "RPBE": 1.19}, {"member": "CBr₄(g) → CBr₃* + Br*", "note": "No path was found."}, {"member": "CCl₄(g) → CCl₃* + Cl*", "r²SCAN+rVV10": 0.43, "HSE06-D3(BJ)": 0.73, "rev-vdW-DF2": 0.4, "RPBE": 0.5}, {"member": "Ga(CH₃)₃(g) → Ga(CH₃)₂* + CH₃*", "note": "A path with no barrier was found."}, {"member": "Ga(C₂H₅)₃(g) → Ga(C₂H₅)₂* + C₂H₅*", "note": "A path with no barrier was found."}, {"member": "GaCl₃(g) → GaCl₂* + Cl*", "r²SCAN+rVV10": 0.82, "HSE06-D3(BJ)": 0.79, "rev-vdW-DF2": 0.73, "RPBE": 0.6, "ωB97M-V": 0.78}, {"member": "GeH₄(g) → GeH₃* + H*", "note": "Its reaction energy is for the product in which GeH₃ goes to the As atom and H to the Ga atom, and its other values are for a path on which GeH₃ goes to the Ga atom and H to the As atom.", "r²SCAN+rVV10": 1.17, "HSE06-D3(BJ)": 1.19, "rev-vdW-DF2": 1.12, "RPBE": 1.19, "ωB97M-V": 1.47}, {"member": "H₂O(g) → OH* + H*", "r²SCAN+rVV10": 1.53, "HSE06-D3(BJ)": 1.63, "rev-vdW-DF2": 1.44, "RPBE": 1.43, "ωB97M-V": 1.71}, {"member": "H₂S(g) → SH* + H*", "r²SCAN+rVV10": 0.98, "HSE06-D3(BJ)": 1.05, "rev-vdW-DF2": 0.98, "RPBE": 0.95, "ωB97M-V": 1.18}, {"member": "H₂Se(g) → SeH* + H*", "r²SCAN+rVV10": 0.77, "HSE06-D3(BJ)": 0.84, "rev-vdW-DF2": 0.77, "RPBE": 0.73, "ωB97M-V": 0.95}, {"member": "In(CH₃)₃(g) → In(CH₃)₂* + CH₃*", "note": "A path with no barrier was found."}, {"member": "Mg(C₅H₅)₂(g) → MgC₅H₅* + C₅H₅*", "note": "Only a part of the step has a saddle."}, {"member": "NH₂N(CH₃)₂(g) → NH₂* + N(CH₃)₂*", "note": "Its own record lists a doubt. Its reaction energy is for the product in which NH₂ goes to the Ga atom and N(CH₃)₂ to the As atom, and its other values are for a path on which NH₂ goes to the As atom and N(CH₃)₂ to the Ga atom.", "r²SCAN+rVV10": 1.47, "HSE06-D3(BJ)": 1.95, "rev-vdW-DF2": 1.34, "RPBE": 1.63}, {"member": "NH₃(g) → NH₂* + H*", "r²SCAN+rVV10": 2.13, "HSE06-D3(BJ)": 2.22, "rev-vdW-DF2": 2.07, "RPBE": 2.1, "ωB97M-V": 2.32}, {"member": "PH₂C(CH₃)₃(g) → PHC(CH₃)₃* + H*", "note": "Its reaction energy is for the product in which PHC(CH₃)₃ goes to the As atom and H to the Ga atom, and its other values are for a path on which PHC(CH₃)₃ goes to the Ga atom and H to the As atom.", "r²SCAN+rVV10": 1.48, "HSE06-D3(BJ)": 1.54, "rev-vdW-DF2": 1.42, "RPBE": 1.4, "ωB97M-V": 1.77}, {"member": "PH₃(g) → PH₂* + H*", "r²SCAN+rVV10": 1.38, "HSE06-D3(BJ)": 1.44, "rev-vdW-DF2": 1.35, "RPBE": 1.34, "ωB97M-V": 1.69}, {"member": "Sb(CH₃)₃(g) → Sb(CH₃)₂* + CH₃*", "note": "Its own record lists a doubt. In its lowest product a fragment is also bonded to a further atom of the surface, and other members may have missed such a form.", "r²SCAN+rVV10": 1.84, "HSE06-D3(BJ)": 1.95, "rev-vdW-DF2": 1.72, "RPBE": 1.74}, {"member": "SbH₃(g) → SbH₂* + H*", "note": "Its reaction energy is for the product in which SbH₂ goes to the As atom and H to the Ga atom, and its other values are for a path on which SbH₂ goes to the Ga atom and H to the As atom.", "r²SCAN+rVV10": 0.97, "HSE06-D3(BJ)": 1.04, "rev-vdW-DF2": 0.87, "RPBE": 0.91, "ωB97M-V": 1.29}, {"member": "SiH₄(g) → SiH₃* + H*", "note": "Its own record lists a doubt.", "r²SCAN+rVV10": 1.18, "HSE06-D3(BJ)": 1.21, "rev-vdW-DF2": 1.22, "RPBE": 1.19, "ωB97M-V": 1.4}, {"member": "Si₂H₆(g) → SiH₃* + SiH₃*", "r²SCAN+rVV10": 1.43, "HSE06-D3(BJ)": 1.39, "rev-vdW-DF2": 1.4, "RPBE": 1.3, "ωB97M-V": 1.58}, {"member": "Te(C₂H₅)₂(g) → TeC₂H₅* + C₂H₅*", "r²SCAN+rVV10": 1.86, "HSE06-D3(BJ)": 1.98, "rev-vdW-DF2": 1.69, "RPBE": 1.7, "ωB97M-V": 2.3}, {"member": "Zn(CH₃)₂(g) → ZnCH₃* + CH₃*", "note": "Its own record lists a doubt.", "r²SCAN+rVV10": 0.01, "HSE06-D3(BJ)": 0.0, "rev-vdW-DF2": 0.06, "RPBE": 0.06, "ωB97M-V": 0.02}, {"member": "Zn(C₂H₅)₂(g) → ZnC₂H₅* + C₂H₅*", "note": "A path with no barrier was found."}], "agreement": {"margin": 0.03, "all methods but RPBE": {"on_each_member's_sign": {"agree": 19, "disagree": 0, "too_close_to_tell": 1}, "on_each_pair's_order": {"agree": 166, "disagree": 11, "too_close_to_tell": 13}}, "all methods": {"on_each_member's_sign": {"agree": 19, "disagree": 0, "too_close_to_tell": 1}, "on_each_pair's_order": {"agree": 165, "disagree": 11, "too_close_to_tell": 14}}, "HSE06-D3(BJ) against r²SCAN+rVV10": {"on_each_member's_sign": {"agree": 19, "disagree": 0, "too_close_to_tell": 1}, "on_each_pair's_order": {"agree": 173, "disagree": 3, "too_close_to_tell": 14}, "mean_difference": 0.086, "mean_absolute_difference_as_percent_of_the_mean_size": 8.1, "mean_absolute_difference_in_changes_between_members_as_percent_of_their_mean_size": 17.9}, "rev-vdW-DF2 against r²SCAN+rVV10": {"on_each_member's_sign": {"agree": 19, "disagree": 0, "too_close_to_tell": 1}, "on_each_pair's_order": {"agree": 173, "disagree": 2, "too_close_to_tell": 15}, "mean_difference": -0.049, "mean_absolute_difference_as_percent_of_the_mean_size": 5.0, "mean_absolute_difference_in_changes_between_members_as_percent_of_their_mean_size": 10.6}, "ωB97M-V against r²SCAN+rVV10": {"on_each_member's_sign": {"agree": 15, "disagree": 0, "too_close_to_tell": 1}, "on_each_pair's_order": {"agree": 108, "disagree": 3, "too_close_to_tell": 9}, "mean_difference": 0.211, "mean_absolute_difference_as_percent_of_the_mean_size": 19.4, "mean_absolute_difference_in_changes_between_members_as_percent_of_their_mean_size": 26.9}, "RPBE against r²SCAN+rVV10": {"on_each_member's_sign": {"agree": 19, "disagree": 0, "too_close_to_tell": 1}, "on_each_pair's_order": {"agree": 173, "disagree": 3, "too_close_to_tell": 14}, "mean_difference": -0.044, "mean_absolute_difference_as_percent_of_the_mean_size": 6.4, "mean_absolute_difference_in_changes_between_members_as_percent_of_their_mean_size": 16.2}}}, {"quantity": "the largest rise on the whole way from the reactants to the products, any desorption included, in eV", "methods_and_checks": ["Plane-wave PAW DFT on slabs in the DFT code, with no zero-point terms. A learned potential proposed the structures, r²SCAN+rVV10 converged them, and any other method is a single point on those. This sort of step missed our check against measurements. Against 3 measured activation energies of hydrides' and HCl's sticking on Si(001) and Ge(001), with zero-point terms added and the lowest of our mechanisms for each, r²SCAN+rVV10 was off by 0.33 eV on average (98% of their mean size), and too low in each. On the same structures the error was 0.26 eV (77%) in HSE06-D3(BJ), 0.21 eV (62%) in rev-vdW-DF2, 0.19 eV (57%) in RPBE. An apparent activation energy of sticking is only a rough measure of the saddle's energy from the gas. RPBE has no dispersion term, so can put a state that dispersion binds, as it does a large adsorbed molecule, far too high. The methods' agreement is therefore also counted without it."], "members": [{"member": "Al(CH₃)₃(g) → Al(CH₃)₂* + CH₃*", "note": "In its lowest product a fragment is also bonded to a further atom of the surface, and other members may have missed such a form.", "r²SCAN+rVV10": 0.25, "HSE06-D3(BJ)": 0.25, "rev-vdW-DF2": 0.24, "RPBE": 0.11, "ωB97M-V": 0.19}, {"member": "As(CH₃)₃(g) → As(CH₃)₂* + CH₃*", "note": "Its value was withheld."}, {"member": "AsH₂C(CH₃)₃(g) → AsHC(CH₃)₃* + H*", "note": "Its reaction energy is for the product in which AsHC(CH₃)₃ goes to the As atom and H to the Ga atom, and its other values are for a path on which AsHC(CH₃)₃ goes to the Ga atom and H to the As atom.", "r²SCAN+rVV10": 1.21, "HSE06-D3(BJ)": 1.28, "rev-vdW-DF2": 1.16, "RPBE": 1.17, "ωB97M-V": 1.56}, {"member": "AsH₂C(CH₃)₃(g) → AsH₂* + C(CH₃)₃*", "note": "No path was found."}, {"member": "AsH₃(g) → AsH₂* + H*", "r²SCAN+rVV10": 1.19, "HSE06-D3(BJ)": 1.25, "rev-vdW-DF2": 1.16, "RPBE": 1.17, "ωB97M-V": 1.52}, {"member": "Bi(CH₃)₃(g) → Bi(CH₃)₂* + CH₃*", "r²SCAN+rVV10": 1.19, "HSE06-D3(BJ)": 1.28, "rev-vdW-DF2": 1.17, "RPBE": 1.24}, {"member": "CBr₄(g) → CBr₃* + Br*", "note": "No path was found."}, {"member": "CCl₄(g) → CCl₃* + Cl*", "r²SCAN+rVV10": 0.43, "HSE06-D3(BJ)": 0.73, "rev-vdW-DF2": 0.4, "RPBE": 0.79}, {"member": "Ga(CH₃)₃(g) → Ga(CH₃)₂* + CH₃*", "note": "A path with no barrier was found. The rise from the adsorbed complex is unknown."}, {"member": "Ga(C₂H₅)₃(g) → Ga(C₂H₅)₂* + C₂H₅*", "note": "A path with no barrier was found. The rise from the adsorbed complex is unknown."}, {"member": "GaCl₃(g) → GaCl₂* + Cl*", "r²SCAN+rVV10": 0.82, "HSE06-D3(BJ)": 0.79, "rev-vdW-DF2": 0.73, "RPBE": 0.6, "ωB97M-V": 0.78}, {"member": "GeH₄(g) → GeH₃* + H*", "note": "Its reaction energy is for the product in which GeH₃ goes to the As atom and H to the Ga atom, and its other values are for a path on which GeH₃ goes to the Ga atom and H to the As atom.", "r²SCAN+rVV10": 1.17, "HSE06-D3(BJ)": 1.19, "rev-vdW-DF2": 1.12, "RPBE": 1.32, "ωB97M-V": 1.47}, {"member": "H₂O(g) → OH* + H*", "r²SCAN+rVV10": 1.53, "HSE06-D3(BJ)": 1.63, "rev-vdW-DF2": 1.44, "RPBE": 1.43, "ωB97M-V": 1.71}, {"member": "H₂S(g) → SH* + H*", "r²SCAN+rVV10": 0.98, "HSE06-D3(BJ)": 1.05, "rev-vdW-DF2": 0.98, "RPBE": 0.95, "ωB97M-V": 1.18}, {"member": "H₂Se(g) → SeH* + H*", "r²SCAN+rVV10": 0.77, "HSE06-D3(BJ)": 0.84, "rev-vdW-DF2": 0.77, "RPBE": 0.73, "ωB97M-V": 0.95}, {"member": "In(CH₃)₃(g) → In(CH₃)₂* + CH₃*", "note": "A path with no barrier was found. The rise from the adsorbed complex is unknown."}, {"member": "Mg(C₅H₅)₂(g) → MgC₅H₅* + C₅H₅*", "note": "Its own record lists a doubt. One of its bonds parts where no saddle was located, so its value may be too low.", "r²SCAN+rVV10": 0.62, "HSE06-D3(BJ)": 0.53, "rev-vdW-DF2": 0.59, "RPBE": 1.05, "ωB97M-V": 0.64}, {"member": "NH₂N(CH₃)₂(g) → NH₂* + N(CH₃)₂*", "note": "Its own record lists a doubt. Its reaction energy is for the product in which NH₂ goes to the Ga atom and N(CH₃)₂ to the As atom, and its other values are for a path on which NH₂ goes to the As atom and N(CH₃)₂ to the Ga atom.", "r²SCAN+rVV10": 1.47, "HSE06-D3(BJ)": 1.95, "rev-vdW-DF2": 1.34, "RPBE": 1.63}, {"member": "NH₃(g) → NH₂* + H*", "r²SCAN+rVV10": 2.13, "HSE06-D3(BJ)": 2.22, "rev-vdW-DF2": 2.07, "RPBE": 2.1, "ωB97M-V": 2.32}, {"member": "PH₂C(CH₃)₃(g) → PHC(CH₃)₃* + H*", "note": "Its reaction energy is for the product in which PHC(CH₃)₃ goes to the As atom and H to the Ga atom, and its other values are for a path on which PHC(CH₃)₃ goes to the Ga atom and H to the As atom.", "r²SCAN+rVV10": 1.48, "HSE06-D3(BJ)": 1.54, "rev-vdW-DF2": 1.42, "RPBE": 1.4, "ωB97M-V": 1.77}, {"member": "PH₃(g) → PH₂* + H*", "r²SCAN+rVV10": 1.38, "HSE06-D3(BJ)": 1.44, "rev-vdW-DF2": 1.35, "RPBE": 1.34, "ωB97M-V": 1.69}, {"member": "Sb(CH₃)₃(g) → Sb(CH₃)₂* + CH₃*", "note": "Its own record lists a doubt. In its lowest product a fragment is also bonded to a further atom of the surface, and other members may have missed such a form.", "r²SCAN+rVV10": 1.84, "HSE06-D3(BJ)": 1.95, "rev-vdW-DF2": 1.72, "RPBE": 1.74}, {"member": "SbH₃(g) → SbH₂* + H*", "note": "Its reaction energy is for the product in which SbH₂ goes to the As atom and H to the Ga atom, and its other values are for a path on which SbH₂ goes to the Ga atom and H to the As atom.", "r²SCAN+rVV10": 0.97, "HSE06-D3(BJ)": 1.04, "rev-vdW-DF2": 0.87, "RPBE": 0.91, "ωB97M-V": 1.29}, {"member": "SiH₄(g) → SiH₃* + H*", "note": "Its own record lists a doubt.", "r²SCAN+rVV10": 1.18, "HSE06-D3(BJ)": 1.21, "rev-vdW-DF2": 1.22, "RPBE": 1.33, "ωB97M-V": 1.4}, {"member": "Si₂H₆(g) → SiH₃* + SiH₃*", "r²SCAN+rVV10": 1.43, "HSE06-D3(BJ)": 1.39, "rev-vdW-DF2": 1.4, "RPBE": 1.57, "ωB97M-V": 1.58}, {"member": "Te(C₂H₅)₂(g) → TeC₂H₅* + C₂H₅*", "r²SCAN+rVV10": 1.86, "HSE06-D3(BJ)": 1.98, "rev-vdW-DF2": 1.69, "RPBE": 1.7, "ωB97M-V": 2.3}, {"member": "Zn(CH₃)₂(g) → ZnCH₃* + CH₃*", "note": "Its own record lists a doubt.", "r²SCAN+rVV10": 0.01, "HSE06-D3(BJ)": 0.0, "rev-vdW-DF2": 0.06, "RPBE": 0.44, "ωB97M-V": 0.02}, {"member": "Zn(C₂H₅)₂(g) → ZnC₂H₅* + C₂H₅*", "note": "A path with no barrier was found. The rise from the adsorbed complex is unknown."}], "agreement": {"margin": 0.03, "all methods but RPBE": {"on_each_member's_sign": {"agree": 20, "disagree": 0, "too_close_to_tell": 1}, "on_each_pair's_order": {"agree": 185, "disagree": 12, "too_close_to_tell": 13}}, "all methods": {"on_each_member's_sign": {"agree": 20, "disagree": 0, "too_close_to_tell": 1}, "on_each_pair's_order": {"agree": 174, "disagree": 24, "too_close_to_tell": 12}}, "HSE06-D3(BJ) against r²SCAN+rVV10": {"on_each_member's_sign": {"agree": 20, "disagree": 0, "too_close_to_tell": 1}, "on_each_pair's_order": {"agree": 192, "disagree": 4, "too_close_to_tell": 14}, "mean_difference": 0.0776, "mean_absolute_difference_as_percent_of_the_mean_size": 8.2, "mean_absolute_difference_in_changes_between_members_as_percent_of_their_mean_size": 18.8}, "rev-vdW-DF2 against r²SCAN+rVV10": {"on_each_member's_sign": {"agree": 20, "disagree": 0, "too_close_to_tell": 1}, "on_each_pair's_order": {"agree": 193, "disagree": 2, "too_close_to_tell": 15}, "mean_difference": -0.0481, "mean_absolute_difference_as_percent_of_the_mean_size": 5.0, "mean_absolute_difference_in_changes_between_members_as_percent_of_their_mean_size": 10.1}, "ωB97M-V against r²SCAN+rVV10": {"on_each_member's_sign": {"agree": 16, "disagree": 0, "too_close_to_tell": 1}, "on_each_pair's_order": {"agree": 124, "disagree": 3, "too_close_to_tell": 9}, "mean_difference": 0.199, "mean_absolute_difference_as_percent_of_the_mean_size": 18.9, "mean_absolute_difference_in_changes_between_members_as_percent_of_their_mean_size": 27.5}, "RPBE against r²SCAN+rVV10": {"on_each_member's_sign": {"agree": 20, "disagree": 0, "too_close_to_tell": 1}, "on_each_pair's_order": {"agree": 183, "disagree": 12, "too_close_to_tell": 15}, "mean_difference": 0.0386, "mean_absolute_difference_as_percent_of_the_mean_size": 12.3, "mean_absolute_difference_in_changes_between_members_as_percent_of_their_mean_size": 33.4}}}, {"quantity": "the saddle's energy from the gas, in eV", "methods_and_checks": ["Plane-wave PAW DFT on slabs in the DFT code, with no zero-point terms. A learned potential proposed the structures, r²SCAN+rVV10 converged them, and any other method is a single point on those. This sort of step missed our check against measurements. Against 3 measured activation energies of hydrides' and HCl's sticking on Si(001) and Ge(001), with zero-point terms added and the lowest of our mechanisms for each, r²SCAN+rVV10 was off by 0.33 eV on average (98% of their mean size), and too low in each. On the same structures the error was 0.26 eV (77%) in HSE06-D3(BJ), 0.21 eV (62%) in rev-vdW-DF2, 0.19 eV (57%) in RPBE. An apparent activation energy of sticking is only a rough measure of the saddle's energy from the gas. RPBE has no dispersion term, so can put a state that dispersion binds, as it does a large adsorbed molecule, far too high. The methods' agreement is therefore also counted without it."], "members": [{"member": "Al(CH₃)₃(g) → Al(CH₃)₂* + CH₃*", "note": "In its lowest product a fragment is also bonded to a further atom of the surface, and other members may have missed such a form.", "r²SCAN+rVV10": -0.98, "HSE06-D3(BJ)": -1.17, "rev-vdW-DF2": -0.69, "RPBE": 0.11, "ωB97M-V": -1.03}, {"member": "As(CH₃)₃(g) → As(CH₃)₂* + CH₃*", "note": "Its value was withheld."}, {"member": "AsH₂C(CH₃)₃(g) → AsHC(CH₃)₃* + H*", "note": "Its reaction energy is for the product in which AsHC(CH₃)₃ goes to the As atom and H to the Ga atom, and its other values are for a path on which AsHC(CH₃)₃ goes to the Ga atom and H to the As atom.", "r²SCAN+rVV10": 0.19, "HSE06-D3(BJ)": 0.02, "rev-vdW-DF2": 0.35, "RPBE": 1.1, "ωB97M-V": 0.51}, {"member": "AsH₂C(CH₃)₃(g) → AsH₂* + C(CH₃)₃*", "note": "No path was found."}, {"member": "AsH₃(g) → AsH₂* + H*", "r²SCAN+rVV10": 0.53, "HSE06-D3(BJ)": 0.41, "rev-vdW-DF2": 0.66, "RPBE": 1.14, "ωB97M-V": 0.86}, {"member": "Bi(CH₃)₃(g) → Bi(CH₃)₂* + CH₃*", "r²SCAN+rVV10": 0.29, "HSE06-D3(BJ)": 0.1, "rev-vdW-DF2": 0.45, "RPBE": 1.24}, {"member": "CBr₄(g) → CBr₃* + Br*", "note": "No path was found."}, {"member": "CCl₄(g) → CCl₃* + Cl*", "r²SCAN+rVV10": -0.02, "HSE06-D3(BJ)": 0.16, "rev-vdW-DF2": 0.02, "RPBE": 0.79}, {"member": "Ga(CH₃)₃(g) → Ga(CH₃)₂* + CH₃*", "note": "A path with no barrier was found."}, {"member": "Ga(C₂H₅)₃(g) → Ga(C₂H₅)₂* + C₂H₅*", "note": "A path with no barrier was found."}, {"member": "GaCl₃(g) → GaCl₂* + Cl*", "r²SCAN+rVV10": -1.45, "HSE06-D3(BJ)": -1.7, "rev-vdW-DF2": -1.27, "RPBE": -0.37, "ωB97M-V": -1.49}, {"member": "GeH₄(g) → GeH₃* + H*", "note": "Its reaction energy is for the product in which GeH₃ goes to the As atom and H to the Ga atom, and its other values are for a path on which GeH₃ goes to the Ga atom and H to the As atom.", "r²SCAN+rVV10": 0.8, "HSE06-D3(BJ)": 0.71, "rev-vdW-DF2": 0.83, "RPBE": 1.32, "ωB97M-V": 1.08}, {"member": "H₂O(g) → OH* + H*", "r²SCAN+rVV10": 0.56, "HSE06-D3(BJ)": 0.71, "rev-vdW-DF2": 0.65, "RPBE": 1.02, "ωB97M-V": 0.78}, {"member": "H₂S(g) → SH* + H*", "r²SCAN+rVV10": 0.12, "HSE06-D3(BJ)": 0.09, "rev-vdW-DF2": 0.24, "RPBE": 0.71, "ωB97M-V": 0.42}, {"member": "H₂Se(g) → SeH* + H*", "r²SCAN+rVV10": -0.11, "HSE06-D3(BJ)": -0.19, "rev-vdW-DF2": 0.0, "RPBE": 0.49, "ωB97M-V": 0.22}, {"member": "In(CH₃)₃(g) → In(CH₃)₂* + CH₃*", "note": "A path with no barrier was found."}, {"member": "Mg(C₅H₅)₂(g) → MgC₅H₅* + C₅H₅*", "note": "Only a part of the step has a saddle."}, {"member": "NH₂N(CH₃)₂(g) → NH₂* + N(CH₃)₂*", "note": "Its own record lists a doubt. Its reaction energy is for the product in which NH₂ goes to the Ga atom and N(CH₃)₂ to the As atom, and its other values are for a path on which NH₂ goes to the As atom and N(CH₃)₂ to the Ga atom.", "r²SCAN+rVV10": -0.01, "HSE06-D3(BJ)": 0.44, "rev-vdW-DF2": 0.1, "RPBE": 1.11}, {"member": "NH₃(g) → NH₂* + H*", "r²SCAN+rVV10": 0.79, "HSE06-D3(BJ)": 0.86, "rev-vdW-DF2": 0.93, "RPBE": 1.39, "ωB97M-V": 0.99}, {"member": "PH₂C(CH₃)₃(g) → PHC(CH₃)₃* + H*", "note": "Its reaction energy is for the product in which PHC(CH₃)₃ goes to the As atom and H to the Ga atom, and its other values are for a path on which PHC(CH₃)₃ goes to the Ga atom and H to the As atom.", "r²SCAN+rVV10": 0.25, "HSE06-D3(BJ)": 0.12, "rev-vdW-DF2": 0.42, "RPBE": 1.17, "ωB97M-V": 0.56}, {"member": "PH₃(g) → PH₂* + H*", "r²SCAN+rVV10": 0.56, "HSE06-D3(BJ)": 0.48, "rev-vdW-DF2": 0.69, "RPBE": 1.16, "ωB97M-V": 0.9}, {"member": "Sb(CH₃)₃(g) → Sb(CH₃)₂* + CH₃*", "note": "Its own record lists a doubt. In its lowest product a fragment is also bonded to a further atom of the surface, and other members may have missed such a form.", "r²SCAN+rVV10": 0.7, "HSE06-D3(BJ)": 0.54, "rev-vdW-DF2": 0.81, "RPBE": 1.6}, {"member": "SbH₃(g) → SbH₂* + H*", "note": "Its reaction energy is for the product in which SbH₂ goes to the As atom and H to the Ga atom, and its other values are for a path on which SbH₂ goes to the Ga atom and H to the As atom.", "r²SCAN+rVV10": 0.3, "HSE06-D3(BJ)": 0.15, "rev-vdW-DF2": 0.35, "RPBE": 0.88, "ωB97M-V": 0.59}, {"member": "SiH₄(g) → SiH₃* + H*", "note": "Its own record lists a doubt.", "r²SCAN+rVV10": 0.83, "HSE06-D3(BJ)": 0.74, "rev-vdW-DF2": 0.93, "RPBE": 1.33, "ωB97M-V": 1.02}, {"member": "Si₂H₆(g) → SiH₃* + SiH₃*", "r²SCAN+rVV10": 0.81, "HSE06-D3(BJ)": 0.55, "rev-vdW-DF2": 0.88, "RPBE": 1.57, "ωB97M-V": 0.9}, {"member": "Te(C₂H₅)₂(g) → TeC₂H₅* + C₂H₅*", "r²SCAN+rVV10": 0.45, "HSE06-D3(BJ)": 0.33, "rev-vdW-DF2": 0.46, "RPBE": 1.41, "ωB97M-V": 0.89}, {"member": "Zn(CH₃)₂(g) → ZnCH₃* + CH₃*", "note": "Its own record lists a doubt.", "r²SCAN+rVV10": -0.57, "HSE06-D3(BJ)": -0.67, "rev-vdW-DF2": -0.23, "RPBE": 0.44, "ωB97M-V": -0.48}, {"member": "Zn(C₂H₅)₂(g) → ZnC₂H₅* + C₂H₅*", "note": "A path with no barrier was found."}], "agreement": {"margin": 0.03, "all methods but RPBE": {"on_each_member's_sign": {"agree": 16, "disagree": 1, "too_close_to_tell": 3}, "on_each_pair's_order": {"agree": 148, "disagree": 22, "too_close_to_tell": 20}}, "all methods": {"on_each_member's_sign": {"agree": 14, "disagree": 3, "too_close_to_tell": 3}, "on_each_pair's_order": {"agree": 135, "disagree": 38, "too_close_to_tell": 17}}, "HSE06-D3(BJ) against r²SCAN+rVV10": {"on_each_member's_sign": {"agree": 17, "disagree": 0, "too_close_to_tell": 3}, "on_each_pair's_order": {"agree": 157, "disagree": 14, "too_close_to_tell": 19}, "mean_difference": -0.068, "mean_absolute_difference_as_percent_of_the_mean_size": 29.7, "mean_absolute_difference_in_changes_between_members_as_percent_of_their_mean_size": 26.0}, "rev-vdW-DF2 against r²SCAN+rVV10": {"on_each_member's_sign": {"agree": 17, "disagree": 0, "too_close_to_tell": 3}, "on_each_pair's_order": {"agree": 173, "disagree": 1, "too_close_to_tell": 16}, "mean_difference": 0.127, "mean_absolute_difference_as_percent_of_the_mean_size": 24.6, "mean_absolute_difference_in_changes_between_members_as_percent_of_their_mean_size": 13.2}, "ωB97M-V against r²SCAN+rVV10": {"on_each_member's_sign": {"agree": 15, "disagree": 1}, "on_each_pair's_order": {"agree": 105, "disagree": 1, "too_close_to_tell": 14}, "mean_difference": 0.227, "mean_absolute_difference_as_percent_of_the_mean_size": 41.1, "mean_absolute_difference_in_changes_between_members_as_percent_of_their_mean_size": 21.7}, "RPBE against r²SCAN+rVV10": {"on_each_member's_sign": {"agree": 15, "disagree": 3, "too_close_to_tell": 2}, "on_each_pair's_order": {"agree": 154, "disagree": 20, "too_close_to_tell": 16}, "mean_difference": 0.778, "mean_absolute_difference_as_percent_of_the_mean_size": 150.9, "mean_absolute_difference_in_changes_between_members_as_percent_of_their_mean_size": 39.0}}}, {"quantity": "the adsorption energy, in eV", "methods_and_checks": ["Plane-wave PAW DFT on slabs in the DFT code, with no zero-point terms. A learned potential proposed the structures, r²SCAN+rVV10 converged them, and any other method is a single point on those. This sort of step missed our check against measurements. Against 3 measured activation energies of hydrides' and HCl's sticking on Si(001) and Ge(001), with zero-point terms added and the lowest of our mechanisms for each, r²SCAN+rVV10 was off by 0.33 eV on average (98% of their mean size), and too low in each. On the same structures the error was 0.26 eV (77%) in HSE06-D3(BJ), 0.21 eV (62%) in rev-vdW-DF2, 0.19 eV (57%) in RPBE. An apparent activation energy of sticking is only a rough measure of the saddle's energy from the gas. RPBE has no dispersion term, so can put a state that dispersion binds, as it does a large adsorbed molecule, far too high. The methods' agreement is therefore also counted without it."], "members": [{"member": "Al(CH₃)₃(g) → Al(CH₃)₂* + CH₃*", "note": "In its lowest product a fragment is also bonded to a further atom of the surface, and other members may have missed such a form.", "r²SCAN+rVV10": -1.23, "HSE06-D3(BJ)": -1.42, "rev-vdW-DF2": -0.94, "RPBE": 0.0, "ωB97M-V": -1.22}, {"member": "As(CH₃)₃(g) → As(CH₃)₂* + CH₃*", "note": "Its own record lists a doubt.", "r²SCAN+rVV10": -1.19, "HSE06-D3(BJ)": -1.42, "rev-vdW-DF2": -0.94, "RPBE": -0.17}, {"member": "AsH₂C(CH₃)₃(g) → AsHC(CH₃)₃* + H*", "note": "Its reaction energy is for the product in which AsHC(CH₃)₃ goes to the As atom and H to the Ga atom, and its other values are for a path on which AsHC(CH₃)₃ goes to the Ga atom and H to the As atom.", "r²SCAN+rVV10": -1.02, "HSE06-D3(BJ)": -1.26, "rev-vdW-DF2": -0.81, "RPBE": -0.07, "ωB97M-V": -1.05}, {"member": "AsH₂C(CH₃)₃(g) → AsH₂* + C(CH₃)₃*", "r²SCAN+rVV10": -1.01, "HSE06-D3(BJ)": -1.26, "rev-vdW-DF2": -0.8, "RPBE": -0.05, "ωB97M-V": -1.04}, {"member": "AsH₃(g) → AsH₂* + H*", "r²SCAN+rVV10": -0.66, "HSE06-D3(BJ)": -0.84, "rev-vdW-DF2": -0.5, "RPBE": -0.04, "ωB97M-V": -0.67}, {"member": "Bi(CH₃)₃(g) → Bi(CH₃)₂* + CH₃*", "r²SCAN+rVV10": -0.91, "HSE06-D3(BJ)": -1.18, "rev-vdW-DF2": -0.72, "RPBE": 0.05}, {"member": "CBr₄(g) → CBr₃* + Br*", "r²SCAN+rVV10": -0.65, "HSE06-D3(BJ)": -0.85, "rev-vdW-DF2": -0.55, "RPBE": 0.42}, {"member": "CCl₄(g) → CCl₃* + Cl*", "r²SCAN+rVV10": -0.45, "HSE06-D3(BJ)": -0.57, "rev-vdW-DF2": -0.38, "RPBE": 0.29}, {"member": "Ga(CH₃)₃(g) → Ga(CH₃)₂* + CH₃*", "note": "Its own record lists a doubt. A deeper minimum, in which a bond had already parted, isn't counted.", "r²SCAN+rVV10": -0.98, "HSE06-D3(BJ)": -1.14, "rev-vdW-DF2": -0.76, "RPBE": 0.22, "ωB97M-V": -0.97}, {"member": "Ga(C₂H₅)₃(g) → Ga(C₂H₅)₂* + C₂H₅*", "note": "In its lowest product a fragment is also bonded to a further atom of the surface, and other members may have missed such a form.", "r²SCAN+rVV10": -1.3, "HSE06-D3(BJ)": -1.52, "rev-vdW-DF2": -1.07, "RPBE": 0.24, "ωB97M-V": -1.31}, {"member": "GaCl₃(g) → GaCl₂* + Cl*", "r²SCAN+rVV10": -2.27, "HSE06-D3(BJ)": -2.49, "rev-vdW-DF2": -2.0, "RPBE": -0.97, "ωB97M-V": -2.27}, {"member": "GeH₄(g) → GeH₃* + H*", "note": "Its reaction energy is for the product in which GeH₃ goes to the As atom and H to the Ga atom, and its other values are for a path on which GeH₃ goes to the Ga atom and H to the As atom.", "r²SCAN+rVV10": -0.37, "HSE06-D3(BJ)": -0.48, "rev-vdW-DF2": -0.29, "RPBE": 0.13, "ωB97M-V": -0.39}, {"member": "H₂O(g) → OH* + H*", "r²SCAN+rVV10": -0.97, "HSE06-D3(BJ)": -0.92, "rev-vdW-DF2": -0.8, "RPBE": -0.41, "ωB97M-V": -0.93}, {"member": "H₂S(g) → SH* + H*", "r²SCAN+rVV10": -0.86, "HSE06-D3(BJ)": -0.96, "rev-vdW-DF2": -0.74, "RPBE": -0.24, "ωB97M-V": -0.76}, {"member": "H₂Se(g) → SeH* + H*", "r²SCAN+rVV10": -0.89, "HSE06-D3(BJ)": -1.03, "rev-vdW-DF2": -0.77, "RPBE": -0.24, "ωB97M-V": -0.73}, {"member": "In(CH₃)₃(g) → In(CH₃)₂* + CH₃*", "note": "Its own record lists a doubt. A deeper minimum, in which a bond had already parted, isn't counted.", "r²SCAN+rVV10": -1.16, "HSE06-D3(BJ)": -1.32, "rev-vdW-DF2": -0.87, "RPBE": 0.17, "ωB97M-V": -1.11}, {"member": "Mg(C₅H₅)₂(g) → MgC₅H₅* + C₅H₅*", "note": "Its own record lists a doubt.", "r²SCAN+rVV10": -0.81, "HSE06-D3(BJ)": -0.98, "rev-vdW-DF2": -0.66, "RPBE": 0.31, "ωB97M-V": -0.88}, {"member": "NH₂N(CH₃)₂(g) → NH₂* + N(CH₃)₂*", "note": "Its own record lists a doubt. Its reaction energy is for the product in which NH₂ goes to the Ga atom and N(CH₃)₂ to the As atom, and its other values are for a path on which NH₂ goes to the As atom and N(CH₃)₂ to the Ga atom.", "r²SCAN+rVV10": -1.47, "HSE06-D3(BJ)": -1.51, "rev-vdW-DF2": -1.24, "RPBE": -0.52}, {"member": "NH₃(g) → NH₂* + H*", "r²SCAN+rVV10": -1.34, "HSE06-D3(BJ)": -1.35, "rev-vdW-DF2": -1.14, "RPBE": -0.71, "ωB97M-V": -1.33}, {"member": "PH₂C(CH₃)₃(g) → PHC(CH₃)₃* + H*", "note": "Its reaction energy is for the product in which PHC(CH₃)₃ goes to the As atom and H to the Ga atom, and its other values are for a path on which PHC(CH₃)₃ goes to the Ga atom and H to the As atom.", "r²SCAN+rVV10": -1.22, "HSE06-D3(BJ)": -1.42, "rev-vdW-DF2": -1.01, "RPBE": -0.23, "ωB97M-V": -1.21}, {"member": "PH₃(g) → PH₂* + H*", "r²SCAN+rVV10": -0.82, "HSE06-D3(BJ)": -0.96, "rev-vdW-DF2": -0.65, "RPBE": -0.18, "ωB97M-V": -0.78}, {"member": "Sb(CH₃)₃(g) → Sb(CH₃)₂* + CH₃*", "note": "Its own record lists a doubt. In its lowest product a fragment is also bonded to a further atom of the surface, and other members may have missed such a form.", "r²SCAN+rVV10": -1.14, "HSE06-D3(BJ)": -1.41, "rev-vdW-DF2": -0.91, "RPBE": -0.13}, {"member": "SbH₃(g) → SbH₂* + H*", "note": "Its reaction energy is for the product in which SbH₂ goes to the As atom and H to the Ga atom, and its other values are for a path on which SbH₂ goes to the Ga atom and H to the As atom.", "r²SCAN+rVV10": -0.67, "HSE06-D3(BJ)": -0.9, "rev-vdW-DF2": -0.51, "RPBE": -0.02, "ωB97M-V": -0.69}, {"member": "SiH₄(g) → SiH₃* + H*", "note": "Its own record lists a doubt.", "r²SCAN+rVV10": -0.35, "HSE06-D3(BJ)": -0.47, "rev-vdW-DF2": -0.29, "RPBE": 0.14, "ωB97M-V": -0.39}, {"member": "Si₂H₆(g) → SiH₃* + SiH₃*", "r²SCAN+rVV10": -0.62, "HSE06-D3(BJ)": -0.83, "rev-vdW-DF2": -0.52, "RPBE": 0.26, "ωB97M-V": -0.68}, {"member": "Te(C₂H₅)₂(g) → TeC₂H₅* + C₂H₅*", "r²SCAN+rVV10": -1.41, "HSE06-D3(BJ)": -1.64, "rev-vdW-DF2": -1.23, "RPBE": -0.29, "ωB97M-V": -1.4}, {"member": "Zn(CH₃)₂(g) → ZnCH₃* + CH₃*", "note": "Its own record lists a doubt.", "r²SCAN+rVV10": -0.58, "HSE06-D3(BJ)": -0.66, "rev-vdW-DF2": -0.28, "RPBE": 0.38, "ωB97M-V": -0.5}, {"member": "Zn(C₂H₅)₂(g) → ZnC₂H₅* + C₂H₅*", "r²SCAN+rVV10": -1.0, "HSE06-D3(BJ)": -1.14, "rev-vdW-DF2": -0.71, "RPBE": 0.34, "ωB97M-V": -0.98}], "agreement": {"margin": 0.03, "all methods but RPBE": {"on_each_member's_sign": {"agree": 28, "disagree": 0}, "on_each_pair's_order": {"agree": 322, "disagree": 22, "too_close_to_tell": 34}}, "all methods": {"on_each_member's_sign": {"agree": 14, "disagree": 12, "too_close_to_tell": 2}, "on_each_pair's_order": {"agree": 232, "disagree": 112, "too_close_to_tell": 34}}, "HSE06-D3(BJ) against r²SCAN+rVV10": {"on_each_member's_sign": {"agree": 28, "disagree": 0}, "on_each_pair's_order": {"agree": 336, "disagree": 13, "too_close_to_tell": 29}, "mean_difference": -0.164, "mean_absolute_difference_as_percent_of_the_mean_size": 17.1, "mean_absolute_difference_in_changes_between_members_as_percent_of_their_mean_size": 20.1}, "rev-vdW-DF2 against r²SCAN+rVV10": {"on_each_member's_sign": {"agree": 28, "disagree": 0}, "on_each_pair's_order": {"agree": 340, "disagree": 2, "too_close_to_tell": 36}, "mean_difference": 0.188, "mean_absolute_difference_as_percent_of_the_mean_size": 19.2, "mean_absolute_difference_in_changes_between_members_as_percent_of_their_mean_size": 18.8}, "ωB97M-V against r²SCAN+rVV10": {"on_each_member's_sign": {"agree": 22, "disagree": 0}, "on_each_pair's_order": {"agree": 212, "disagree": 3, "too_close_to_tell": 16}, "mean_difference": 0.0114, "mean_absolute_difference_as_percent_of_the_mean_size": 3.9, "mean_absolute_difference_in_changes_between_members_as_percent_of_their_mean_size": 13.0}, "RPBE against r²SCAN+rVV10": {"on_each_member's_sign": {"agree": 14, "disagree": 12, "too_close_to_tell": 2}, "on_each_pair's_order": {"agree": 254, "disagree": 92, "too_close_to_tell": 32}, "mean_difference": 0.93, "mean_absolute_difference_as_percent_of_the_mean_size": 95.2, "mean_absolute_difference_in_changes_between_members_as_percent_of_their_mean_size": 75.7}}}, {"quantity": "the reaction energy, in eV", "methods_and_checks": ["Plane-wave PAW DFT on slabs in the DFT code, with no zero-point terms. A learned potential proposed the structures, r²SCAN+rVV10 converged them, and any other method is a single point on those. This sort of step missed our check against measurements. Against 3 measured activation energies of hydrides' and HCl's sticking on Si(001) and Ge(001), with zero-point terms added and the lowest of our mechanisms for each, r²SCAN+rVV10 was off by 0.33 eV on average (98% of their mean size), and too low in each. On the same structures the error was 0.26 eV (77%) in HSE06-D3(BJ), 0.21 eV (62%) in rev-vdW-DF2, 0.19 eV (57%) in RPBE. An apparent activation energy of sticking is only a rough measure of the saddle's energy from the gas. RPBE has no dispersion term, so can put a state that dispersion binds, as it does a large adsorbed molecule, far too high. The methods' agreement is therefore also counted without it."], "members": [{"member": "Al(CH₃)₃(g) → Al(CH₃)₂* + CH₃*", "note": "In its lowest product a fragment is also bonded to a further atom of the surface, and other members may have missed such a form.", "r²SCAN+rVV10": -1.42, "HSE06-D3(BJ)": -1.66, "rev-vdW-DF2": -1.13, "RPBE": -0.27, "ωB97M-V": -1.41}, {"member": "As(CH₃)₃(g) → As(CH₃)₂* + CH₃*", "note": "Its own record lists a doubt.", "r²SCAN+rVV10": -1.15, "HSE06-D3(BJ)": -1.43, "rev-vdW-DF2": -0.96, "RPBE": -0.03}, {"member": "AsH₂C(CH₃)₃(g) → AsHC(CH₃)₃* + H*", "note": "Its reaction energy is for the product in which AsHC(CH₃)₃ goes to the As atom and H to the Ga atom, and its other values are for a path on which AsHC(CH₃)₃ goes to the Ga atom and H to the As atom.", "r²SCAN+rVV10": -1.0, "HSE06-D3(BJ)": -1.24, "rev-vdW-DF2": -0.84, "RPBE": 0.02, "ωB97M-V": -1.06}, {"member": "AsH₂C(CH₃)₃(g) → AsH₂* + C(CH₃)₃*", "r²SCAN+rVV10": -1.04, "HSE06-D3(BJ)": -1.35, "rev-vdW-DF2": -0.82, "RPBE": 0.34, "ωB97M-V": -1.14}, {"member": "AsH₃(g) → AsH₂* + H*", "r²SCAN+rVV10": -0.73, "HSE06-D3(BJ)": -0.91, "rev-vdW-DF2": -0.57, "RPBE": -0.1, "ωB97M-V": -0.73}, {"member": "Bi(CH₃)₃(g) → Bi(CH₃)₂* + CH₃*", "r²SCAN+rVV10": -1.6, "HSE06-D3(BJ)": -1.96, "rev-vdW-DF2": -1.36, "RPBE": -0.39}, {"member": "CBr₄(g) → CBr₃* + Br*", "r²SCAN+rVV10": -2.37, "HSE06-D3(BJ)": -2.69, "rev-vdW-DF2": -2.1, "RPBE": -0.82, "ωB97M-V": -2.44}, {"member": "CCl₄(g) → CCl₃* + Cl*", "r²SCAN+rVV10": -2.12, "HSE06-D3(BJ)": -2.3, "rev-vdW-DF2": -1.88, "RPBE": -0.79}, {"member": "Ga(CH₃)₃(g) → Ga(CH₃)₂* + CH₃*", "note": "Its own record lists a doubt. A deeper minimum, in which a bond had already parted, isn't counted.", "r²SCAN+rVV10": -1.41, "HSE06-D3(BJ)": -1.64, "rev-vdW-DF2": -1.14, "RPBE": -0.08, "ωB97M-V": -1.48}, {"member": "Ga(C₂H₅)₃(g) → Ga(C₂H₅)₂* + C₂H₅*", "note": "In its lowest product a fragment is also bonded to a further atom of the surface, and other members may have missed such a form.", "r²SCAN+rVV10": -1.77, "HSE06-D3(BJ)": -2.02, "rev-vdW-DF2": -1.48, "RPBE": -0.17, "ωB97M-V": -1.75}, {"member": "GaCl₃(g) → GaCl₂* + Cl*", "r²SCAN+rVV10": -1.75, "HSE06-D3(BJ)": -2.03, "rev-vdW-DF2": -1.56, "RPBE": -0.4, "ωB97M-V": -1.82}, {"member": "GeH₄(g) → GeH₃* + H*", "note": "Its reaction energy is for the product in which GeH₃ goes to the As atom and H to the Ga atom, and its other values are for a path on which GeH₃ goes to the Ga atom and H to the As atom.", "r²SCAN+rVV10": -0.75, "HSE06-D3(BJ)": -0.91, "rev-vdW-DF2": -0.58, "RPBE": -0.02, "ωB97M-V": -0.8}, {"member": "H₂O(g) → OH* + H*", "r²SCAN+rVV10": -0.54, "HSE06-D3(BJ)": -0.45, "rev-vdW-DF2": -0.35, "RPBE": 0.0, "ωB97M-V": -0.5}, {"member": "H₂S(g) → SH* + H*", "r²SCAN+rVV10": -0.95, "HSE06-D3(BJ)": -1.05, "rev-vdW-DF2": -0.77, "RPBE": -0.32, "ωB97M-V": -0.94}, {"member": "H₂Se(g) → SeH* + H*", "r²SCAN+rVV10": -1.13, "HSE06-D3(BJ)": -1.28, "rev-vdW-DF2": -0.94, "RPBE": -0.47, "ωB97M-V": -1.11}, {"member": "In(CH₃)₃(g) → In(CH₃)₂* + CH₃*", "note": "Its own record lists a doubt. A deeper minimum, in which a bond had already parted, isn't counted.", "r²SCAN+rVV10": -1.81, "HSE06-D3(BJ)": -2.03, "rev-vdW-DF2": -1.49, "RPBE": -0.37, "ωB97M-V": -1.85}, {"member": "Mg(C₅H₅)₂(g) → MgC₅H₅* + C₅H₅*", "note": "Its own record lists a doubt.", "r²SCAN+rVV10": -0.69, "HSE06-D3(BJ)": -1.1, "rev-vdW-DF2": -0.55, "RPBE": 0.6, "ωB97M-V": -0.77}, {"member": "NH₂N(CH₃)₂(g) → NH₂* + N(CH₃)₂*", "note": "Its own record lists a doubt. Its reaction energy is for the product in which NH₂ goes to the Ga atom and N(CH₃)₂ to the As atom, and its other values are for a path on which NH₂ goes to the As atom and N(CH₃)₂ to the Ga atom.", "r²SCAN+rVV10": -1.51, "HSE06-D3(BJ)": -1.53, "rev-vdW-DF2": -1.26, "RPBE": -0.47}, {"member": "NH₃(g) → NH₂* + H*", "r²SCAN+rVV10": -0.21, "HSE06-D3(BJ)": -0.19, "rev-vdW-DF2": -0.03, "RPBE": 0.36, "ωB97M-V": -0.21}, {"member": "PH₂C(CH₃)₃(g) → PHC(CH₃)₃* + H*", "note": "Its reaction energy is for the product in which PHC(CH₃)₃ goes to the As atom and H to the Ga atom, and its other values are for a path on which PHC(CH₃)₃ goes to the Ga atom and H to the As atom.", "r²SCAN+rVV10": -0.81, "HSE06-D3(BJ)": -1.01, "rev-vdW-DF2": -0.66, "RPBE": 0.22, "ωB97M-V": -0.85}, {"member": "PH₃(g) → PH₂* + H*", "r²SCAN+rVV10": -0.56, "HSE06-D3(BJ)": -0.71, "rev-vdW-DF2": -0.4, "RPBE": 0.05, "ωB97M-V": -0.55}, {"member": "Sb(CH₃)₃(g) → Sb(CH₃)₂* + CH₃*", "note": "Its own record lists a doubt. In its lowest product a fragment is also bonded to a further atom of the surface, and other members may have missed such a form.", "r²SCAN+rVV10": -1.46, "HSE06-D3(BJ)": -1.81, "rev-vdW-DF2": -1.23, "RPBE": -0.26}, {"member": "SbH₃(g) → SbH₂* + H*", "note": "Its reaction energy is for the product in which SbH₂ goes to the As atom and H to the Ga atom, and its other values are for a path on which SbH₂ goes to the Ga atom and H to the As atom.", "r²SCAN+rVV10": -1.04, "HSE06-D3(BJ)": -1.25, "rev-vdW-DF2": -0.88, "RPBE": -0.25, "ωB97M-V": -1.03}, {"member": "SiH₄(g) → SiH₃* + H*", "note": "Its own record lists a doubt.", "r²SCAN+rVV10": -0.68, "HSE06-D3(BJ)": -0.84, "rev-vdW-DF2": -0.5, "RPBE": 0.04, "ωB97M-V": -0.72}, {"member": "Si₂H₆(g) → SiH₃* + SiH₃*", "r²SCAN+rVV10": -1.03, "HSE06-D3(BJ)": -1.31, "rev-vdW-DF2": -0.87, "RPBE": -0.06, "ωB97M-V": -1.14}, {"member": "Te(C₂H₅)₂(g) → TeC₂H₅* + C₂H₅*", "r²SCAN+rVV10": -1.63, "HSE06-D3(BJ)": -1.95, "rev-vdW-DF2": -1.42, "RPBE": -0.34, "ωB97M-V": -1.7}, {"member": "Zn(CH₃)₂(g) → ZnCH₃* + CH₃*", "note": "Its own record lists a doubt.", "r²SCAN+rVV10": -1.38, "HSE06-D3(BJ)": -1.57, "rev-vdW-DF2": -1.08, "RPBE": -0.33, "ωB97M-V": -1.42}, {"member": "Zn(C₂H₅)₂(g) → ZnC₂H₅* + C₂H₅*", "r²SCAN+rVV10": -1.58, "HSE06-D3(BJ)": -1.81, "rev-vdW-DF2": -1.29, "RPBE": -0.34, "ωB97M-V": -1.63}], "agreement": {"margin": 0.03, "all methods but RPBE": {"on_each_member's_sign": {"agree": 27, "disagree": 0, "too_close_to_tell": 1}, "on_each_pair's_order": {"agree": 346, "disagree": 12, "too_close_to_tell": 20}}, "all methods": {"on_each_member's_sign": {"agree": 18, "disagree": 6, "too_close_to_tell": 4}, "on_each_pair's_order": {"agree": 267, "disagree": 76, "too_close_to_tell": 35}}, "HSE06-D3(BJ) against r²SCAN+rVV10": {"on_each_member's_sign": {"agree": 28, "disagree": 0}, "on_each_pair's_order": {"agree": 350, "disagree": 9, "too_close_to_tell": 19}, "mean_difference": -0.211, "mean_absolute_difference_as_percent_of_the_mean_size": 18.0, "mean_absolute_difference_in_changes_between_members_as_percent_of_their_mean_size": 21.0}, "rev-vdW-DF2 against r²SCAN+rVV10": {"on_each_member's_sign": {"agree": 27, "disagree": 0, "too_close_to_tell": 1}, "on_each_pair's_order": {"agree": 358, "disagree": 1, "too_close_to_tell": 19}, "mean_difference": 0.214, "mean_absolute_difference_as_percent_of_the_mean_size": 17.5, "mean_absolute_difference_in_changes_between_members_as_percent_of_their_mean_size": 10.3}, "ωB97M-V against r²SCAN+rVV10": {"on_each_member's_sign": {"agree": 23, "disagree": 0}, "on_each_pair's_order": {"agree": 235, "disagree": 1, "too_close_to_tell": 17}, "mean_difference": -0.0335, "mean_absolute_difference_as_percent_of_the_mean_size": 3.8, "mean_absolute_difference_in_changes_between_members_as_percent_of_their_mean_size": 8.3}, "RPBE against r²SCAN+rVV10": {"on_each_member's_sign": {"agree": 18, "disagree": 6, "too_close_to_tell": 4}, "on_each_pair's_order": {"agree": 282, "disagree": 56, "too_close_to_tell": 40}, "mean_difference": 1.05, "mean_absolute_difference_as_percent_of_the_mean_size": 86.4, "mean_absolute_difference_in_changes_between_members_as_percent_of_their_mean_size": 62.6}}}]}